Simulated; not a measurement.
{"material": "amorphous SiO₂/largely crystalline HfO₂ with an oxide layer of 50% Dy and 50% Zr, at 3.6×10¹⁴ cations/cm²", "family": "thinner and thicker dipole layers between amorphous silica and largely crystalline hafnia", "design": {"dopant": "Dy", "codopant": "Zr", "share": 50, "cations": 4}, "added_cations_1e14_per_cm2": {"Dy": 1.81, "Zr": 1.81}, "method": "Learned potentials made this structure. NEP89 quenched the two films, and PET-MAD relaxed them, and then, with every mass set to 25 u, melted the middle of the stack at 5000 K, held it at 3200 K for 4.5 ps, cooled it to 1400 K in 9 ps and then to 100 K, and relaxed it. r²SCAN in our DFT code at 500 eV (PAW, Γ point, dipole correction) then relaxed it for up to 12 steps, towards 0.12 eV/Å. Atoms tagged 0 stayed where the potentials put them, and those tagged 2 moved as one body. The undoped stacks' and crystalline oxides' values were calculated beforehand in our DFT code, with the same PAW files. A threshold shift is the vacuum step of a blank, which is the same stack with a layer of HfO₂, less this stack's. The learned potential is poor for open 4f shells, so it melted Y in place of Dy, and only the DFT relaxation tells the two apart. There Dy is trivalent, with its 4f electrons held in the core, so their levels are left out of the gap. The blank's layer has as many cations as this one. What HSE06 adds to the blank is taken from a blank with eight. No cell was tested for whether bonds still join the silica to the hafnia.", "check_against_measurements": "At this dose the method failed its check. With La, Al and Y, mean shifts from the blank were 0.165 V off, where predicting no shift gives 0.166, though the three came out in the measured order. From the stack with no layer, which wasn't the check's zero, they were 0.05 V off. The measured values were interpolated or scaled from other doses, and the other elements and quantities are unchecked at this one. Measured with Dy alone, in other stacks: about −0.25 V from a 1 nm cap, of which an unknown share reached the interface (Van Elshocht et al., Journal of Vacuum Science and Technology B 27, 209, 2009). No measured shift was compared for Zr.", "limits": "There is no silicon channel, gate metal or fixed charge, and the layer was put at the interface by hand. The potentials have no explicit long-range electrostatics. PET-MAD's energies favour large dipoles more than r²SCAN's do, so it probably exaggerates differences between layers. The slab's free faces can set its gap. The melt's height is fixed by an assumed volume for each oxide, which the added thickness mostly repeats.", "note": "This is one small glass. Its step scatters from glass to glass by 0.6 to 1.2 V, depending on the layer, so only the mean of many is a prediction. A state's shares are as our DFT code divides it among the atoms, and another division would give other shares.", "caution": "Some of these results are doubtful; see the notes after them.", "zero_of_the_shifts": "The blank only adds HfO₂ to HfO₂, which should shift nothing, yet its vacuum step lies 0.21 ± 0.05 V from that of the stack with no layer, for an unknown cause. So the zero of these shifts is unsure by about that much, and those from the blank were mostly more negative than the measured ones. This layer's mean shift is negative from the blank and positive from the stack with no layer, so the calculation doesn't show which way it moves a threshold.", "threshold_shift_of_all_cells_V": {"mean": -0.064, "standard_error": 0.065, "cells": 128, "mean_from_the_stack_with_no_layer": 0.15}, "r2SCAN": {"vacuum_step_hafnia_less_silica_eV": -0.115, "slab_gap_eV": 3.243, "highest_filled_state_shares": {"O": 0.96, "Si": 0.0, "Hf": 0.04, "Dy": 0.0, "Zr": 0.0}, "lowest_empty_state_shares": {"O": 0.41, "Si": 0.02, "Hf": 0.19, "Dy": 0.04, "Zr": 0.35}, "threshold_shift_V": -1.427, "largest_force_left_eV_per_angstrom": 0.108, "dopants": {"Dy": {"effective_coordination_number": 4.45, "oxygen_bond_angstrom": 2.208, "share_of_its_oxygens_on_Si": 0.78, "share_of_its_oxygens_on_Hf": 0.67}, "Zr": {"effective_coordination_number": 5.2, "oxygen_bond_angstrom": 2.084, "share_of_its_oxygens_on_Si": 0.33, "share_of_its_oxygens_on_Hf": 1.0}}, "Si_O_Si_bridges": 40, "oxygens_on_one_Si": 16, "O_O_bonds": 0}, "structure_from_the_learned_potentials": {"cell_angstrom": [10.5, 10.5, 28.0], "elements": "O Si Si Si O O O Si O O O O O O O Si O O Si Si O O Si O O Si O O Si O Si O Si O Si O O O Si O O O O O Si Si O O O Si O O O O Si O O Si O O O O O Si O Si O Si Si Si O O O O O Hf O Hf O O Hf Hf Hf Hf Hf O O O Hf O O O O Hf O Hf O O O O O O O O O O O O O Hf O Hf Hf O Hf Hf O O O O Hf Hf O O O Hf O O Hf O Hf Hf Hf O O O Hf O O O O Hf O O O O O Dy Dy Zr O O O Zr O", "tags": "11101010011010101100010010001110100001111110111101101010100001010011101011112111111121212122222122121222122212212221111121112221112222112212212111111111111", "positions_angstrom": [[4.163, 9.806, 12.886], [6.344, 9.946, 10.311], [6.179, 7.574, 15.474], [6.634, 8.382, 7.581], [7.097, 1.486, 15.93], [3.826, 2.789, 8.896], [7.611, 0.231, 11.0], [9.465, 2.589, 8.348], [0.504, 2.255, 7.885], [8.905, 6.711, 13.506], [1.427, 8.22, 10.37], [0.215, 10.23, 7.842], [5.945, 8.77, 11.377], [9.564, 5.928, 6.161], [5.181, 0.524, 9.95], [0.152, 10.073, 6.207], [0.753, 3.296, 11.455], [5.692, 2.987, 10.711], [8.408, 1.641, 5.912], [4.251, 2.934, 7.356], [5.741, 6.997, 7.583], [4.72, 7.281, 16.194], [5.97, 5.375, 7.503], [7.142, 5.053, 6.44], [7.819, 4.444, 11.168], [5.689, 0.572, 6.174], [8.088, 7.968, 7.037], [10.138, 7.206, 8.472], [0.108, 1.92, 10.894], [0.521, 8.124, 13.27], [6.376, 4.439, 10.515], [8.391, 1.663, 7.546], [4.487, 2.006, 10.268], [6.766, 9.087, 9.023], [2.854, 0.858, 6.219], [1.548, 0.157, 5.547], [4.211, 0.313, 5.504], [1.166, 0.945, 10.102], [0.25, 7.203, 9.959], [5.486, 2.222, 13.799], [5.456, 5.56, 11.297], [4.254, 0.647, 15.514], [2.276, 5.496, 14.978], [4.683, 4.481, 7.057], [9.501, 7.904, 12.619], [5.077, 8.496, 12.694], [10.174, 4.463, 14.837], [9.382, 2.308, 9.926], [3.076, 2.492, 6.294], [6.944, 2.198, 14.433], [0.709, 5.626, 10.137], [6.43, 4.784, 8.939], [9.531, 7.547, 11.04], [9.149, 4.119, 7.952], [4.164, 5.664, 12.229], [2.651, 0.53, 7.83], [2.904, 4.995, 11.471], [9.586, 7.378, 6.938], [9.504, 0.503, 5.513], [8.792, 3.213, 5.513], [6.974, 1.133, 5.323], [3.547, 1.734, 11.577], [6.045, 9.573, 6.668], [3.369, 4.347, 14.816], [5.433, 1.809, 7.21], [8.686, 4.574, 6.458], [9.949, 1.042, 12.086], [8.496, 0.306, 12.343], [1.306, 4.862, 11.422], [1.196, 0.878, 8.463], [7.816, 1.073, 13.585], [10.424, 8.464, 6.041], [10.067, 9.179, 16.784], [5.586, 0.195, 18.135], [10.175, 0.815, 15.371], [0.632, 6.48, 14.663], [10.091, 1.351, 20.862], [3.818, 0.76, 17.346], [4.665, 8.186, 18.896], [9.394, 5.342, 18.111], [3.713, 1.276, 13.646], [8.522, 10.325, 16.119], [10.118, 3.558, 18.596], [6.59, 8.811, 18.503], [6.591, 5.13, 22.25], [1.394, 2.688, 19.12], [4.842, 9.082, 22.615], [1.888, 1.379, 16.656], [4.842, 7.714, 21.144], [4.097, 4.05, 16.232], [3.086, 3.879, 20.664], [6.59, 6.597, 20.856], [10.094, 3.879, 20.668], [10.09, 5.128, 22.253], [3.089, 1.35, 20.859], [9.997, 7.395, 17.966], [4.838, 3.832, 22.615], [1.343, 9.078, 22.616], [1.31, 4.013, 17.131], [10.09, 6.598, 20.86], [6.562, 6.791, 18.075], [1.343, 3.831, 22.627], [1.34, 1.021, 22.677], [8.34, 1.025, 22.676], [1.949, 0.062, 13.965], [8.337, 6.276, 22.674], [6.598, 3.877, 20.667], [4.842, 1.023, 22.669], [4.525, 2.528, 18.466], [4.841, 2.464, 21.143], [6.598, 9.127, 20.661], [1.301, 9.955, 15.83], [1.34, 7.713, 21.142], [1.34, 6.275, 22.674], [8.341, 7.715, 21.142], [2.944, 3.828, 18.362], [4.38, 4.92, 13.651], [3.714, 5.663, 18.248], [8.758, 9.318, 12.927], [1.356, 7.392, 18.729], [10.091, 10.375, 22.247], [3.128, 7.651, 17.699], [7.047, 8.77, 16.224], [8.401, 2.54, 19.07], [3.092, 6.599, 20.86], [6.593, 10.378, 22.246], [10.093, 9.127, 20.66], [1.708, 7.907, 15.819], [6.856, 1.907, 17.975], [8.46, 8.059, 18.997], [1.34, 2.466, 21.151], [8.343, 2.468, 21.149], [3.09, 10.374, 22.246], [8.346, 3.833, 22.626], [9.681, 6.64, 16.084], [0.622, 5.496, 12.718], [3.09, 5.127, 22.251], [6.594, 1.349, 20.857], [8.031, 0.17, 17.931], [4.842, 6.275, 22.677], [8.344, 9.081, 22.618], [8.572, 4.826, 16.16], [3.09, 9.126, 20.659], [2.711, 9.62, 17.415], [7.731, 3.62, 14.439], [3.904, 7.321, 12.429], [5.988, 8.054, 13.935], [2.102, 9.177, 12.162], [8.983, 4.653, 12.844], [0.675, 2.704, 15.671], [2.574, 2.953, 14.348], [6.917, 3.9, 17.217], [6.868, 6.077, 15.563], [5.576, 5.424, 17.224], [9.438, 2.974, 16.76]]}, "structure_after_r2SCAN": {"cell_angstrom": [10.5, 10.5, 28.0], "elements": "O Si Si Si O O O Si O O O O O O O Si O O Si Si O O Si O O Si O O Si O Si O Si O Si O O O Si O O O O O Si Si O O O Si O O O O Si O O Si O O O O O Si O Si O Si Si Si O O O O O Hf O Hf O O Hf Hf Hf Hf Hf O O O Hf O O O O Hf O Hf O O O O O O O O O O O O O Hf O Hf Hf O Hf Hf O O O O Hf Hf O O O Hf O O Hf O Hf Hf Hf O O O Hf O O O O Hf O O O O O Dy Dy Zr O O O Zr O", "tags": "11101010011010101100010010001110100001111110111101101010100001010011101011112111111121212122222122121222122212212221111121112221112222112212212111111111111", "positions_angstrom": [[4.059, 9.819, 12.874], [6.306, 9.978, 10.275], [6.096, 7.666, 15.392], [6.634, 8.382, 7.581], [7.005, 1.606, 15.833], [3.826, 2.789, 8.896], [7.567, 0.277, 10.95], [9.465, 2.589, 8.348], [0.504, 2.255, 7.885], [8.894, 6.684, 13.408], [1.416, 8.235, 10.333], [0.215, 10.23, 7.842], [5.855, 8.83, 11.33], [9.564, 5.928, 6.161], [5.155, 0.549, 9.891], [0.152, 10.073, 6.207], [0.714, 3.316, 11.464], [5.665, 2.996, 10.717], [8.408, 1.641, 5.912], [4.251, 2.934, 7.356], [5.741, 6.997, 7.583], [4.63, 7.381, 16.082], [5.97, 5.375, 7.503], [7.142, 5.053, 6.44], [7.84, 4.403, 11.098], [5.689, 0.572, 6.174], [8.088, 7.968, 7.037], [10.138, 7.206, 8.472], [0.095, 1.924, 10.899], [0.463, 8.189, 13.184], [6.378, 4.432, 10.511], [8.391, 1.663, 7.546], [4.468, 2.016, 10.262], [6.766, 9.087, 9.023], [2.854, 0.858, 6.219], [1.548, 0.157, 5.547], [4.211, 0.313, 5.504], [1.151, 0.939, 10.104], [0.27, 7.188, 9.941], [5.44, 2.258, 13.682], [5.492, 5.576, 11.289], [4.18, 0.742, 15.463], [2.265, 5.607, 14.927], [4.683, 4.481, 7.057], [9.457, 7.903, 12.541], [4.986, 8.528, 12.638], [10.142, 4.563, 14.744], [9.383, 2.306, 9.918], [3.076, 2.492, 6.294], [6.898, 2.261, 14.319], [0.753, 5.614, 10.09], [6.43, 4.784, 8.939], [9.516, 7.506, 10.977], [9.149, 4.119, 7.952], [4.173, 5.678, 12.186], [2.651, 0.53, 7.83], [2.955, 4.939, 11.405], [9.586, 7.378, 6.938], [9.504, 0.503, 5.513], [8.792, 3.213, 5.513], [6.974, 1.133, 5.323], [3.49, 1.727, 11.527], [6.045, 9.573, 6.668], [3.312, 4.418, 14.758], [5.433, 1.809, 7.21], [8.686, 4.574, 6.458], [9.911, 1.027, 12.058], [8.445, 0.307, 12.297], [1.353, 4.87, 11.387], [1.196, 0.878, 8.463], [7.762, 1.058, 13.546], [10.424, 8.464, 6.041], [9.958, 9.272, 16.668], [5.487, 0.313, 18.024], [10.089, 0.932, 15.3], [0.605, 6.562, 14.601], [9.946, 1.525, 20.727], [3.71, 0.86, 17.291], [4.534, 8.32, 18.766], [9.25, 5.469, 17.979], [3.646, 1.338, 13.62], [8.422, 10.443, 16.029], [9.98, 3.699, 18.48], [6.459, 8.945, 18.393], [6.446, 5.304, 22.115], [1.255, 2.832, 18.989], [4.697, 9.256, 22.48], [1.812, 1.507, 16.57], [4.697, 7.888, 21.009], [4.006, 4.093, 16.181], [2.941, 4.054, 20.529], [6.445, 6.772, 20.721], [9.949, 4.053, 20.532], [9.945, 5.302, 22.118], [2.944, 1.524, 20.724], [9.86, 7.507, 17.868], [4.693, 4.007, 22.48], [1.198, 9.253, 22.481], [1.196, 4.167, 17.019], [9.945, 6.772, 20.725], [6.434, 6.911, 17.974], [1.198, 4.006, 22.492], [1.195, 1.195, 22.542], [8.195, 1.199, 22.541], [1.855, 0.168, 13.901], [8.192, 6.451, 22.539], [6.453, 4.051, 20.532], [4.697, 1.197, 22.534], [4.412, 2.646, 18.404], [4.696, 2.638, 21.008], [6.453, 9.301, 20.526], [1.196, 10.077, 15.774], [1.195, 7.887, 21.007], [1.194, 6.449, 22.539], [8.196, 7.89, 21.007], [2.828, 3.947, 18.256], [4.369, 4.965, 13.622], [3.594, 5.784, 18.126], [8.673, 9.297, 12.82], [1.22, 7.516, 18.602], [9.946, 10.55, 22.112], [3.001, 7.745, 17.576], [6.944, 8.881, 16.131], [8.269, 2.697, 18.942], [2.947, 6.773, 20.725], [6.448, 10.553, 22.111], [9.948, 9.302, 20.525], [1.645, 8.027, 15.717], [6.739, 2.043, 17.866], [8.325, 8.209, 18.864], [1.195, 2.64, 21.016], [8.198, 2.642, 21.014], [2.945, 10.549, 22.111], [8.201, 4.007, 22.491], [9.618, 6.746, 15.969], [0.695, 5.566, 12.656], [2.944, 5.302, 22.116], [6.449, 1.524, 20.722], [7.938, 0.317, 17.825], [4.697, 6.45, 22.542], [8.199, 9.256, 22.482], [8.482, 4.94, 16.019], [2.945, 9.301, 20.524], [2.598, 9.732, 17.33], [7.718, 3.665, 14.272], [3.867, 7.321, 12.351], [5.948, 8.113, 13.842], [2.018, 9.306, 12.096], [9.068, 4.644, 12.728], [0.583, 2.816, 15.595], [2.518, 3.042, 14.261], [6.826, 4.012, 17.074], [6.798, 6.18, 15.482], [5.481, 5.528, 17.151], [9.338, 3.089, 16.641]]}, "notes_on_the_results": {"known_limit": "Where our DFT code holds a lanthanide's 4f shell in the core, it uses pslibrary's PAW files with an added f projector. That projector was set by agreement with VASP, so a repeat in VASP isn't wholly independent. "}, "run_times": ["melt and quench of 2 cells with the learned potential PET-MAD, 64 runs (155 atoms): 1,913 to 5,503 s each on 4 vCPUs (AMD EPYC, Intel Xeon).", "r²SCAN relaxation in our DFT code, 128 runs (155 atoms): 96 to 713 s each on 16 vCPUs (AMD EPYC, Intel Xeon).", "HSE06 single point in our DFT code, 4 runs (155 atoms): 552 to 812 s each on 16 vCPUs (AMD EPYC)."]}